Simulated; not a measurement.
{"formula": "NdCrO4", "space_group": "I4_1/amd", "property": "Bader charges", "method": {"name": "r²SCAN+U (U = 1 eV on Cr), with Bader's analysis of the density", "program": "our DFT code", "known_error": "In our tests on ten compounds of lanthanides with 4f in the core, our DFT code's charge on the lanthanide was 0.03 to 0.08 e higher than VASP's, and no other element's differed by more."}, "notes": ["A Bader charge is not an oxidation state: in a salt it's usually smaller, and in an alloy it also counts how the atoms share the space.", "Our own script averages the atoms' charges, and gives any maximum of the density on a bond between two like atoms of a non-metal or metalloid to those atoms.", "The remaining notes are on the crystal's structure and ground state.", "Nd is calculated as trivalent, with its 4f electrons held in the core, so their moment and levels are left out. Its PAW file is pslibrary's, regenerated with an added f projector that was set by agreement with VASP.", "r²SCAN+U can choose the wrong magnetic order, or give one to a crystal that really has none."], "values": {"mean_charges_e": {"Nd": 2.3, "Cr": 2.12, "O": -1.11}, "mean_basin_volumes_Å3": {"Nd": 15.8, "Cr": 7.7, "O": 15.6}}, "structure": {"origin_choice": 2, "cell": {"a": 7.327, "c": 6.408}, "sites": [["Nd", "4a", 0, 0.75, 0.125], ["Cr", "4b", 0, 0.25, 0.375], ["O", "16h", 0, 0.073, 0.2041]], "relaxed_in": "r²SCAN+U (U = 1 eV on Cr)", "starting_structure": "a measured one from the Crystallography Open Database"}, "ground_state": {"method": "r²SCAN+U", "program": "our DFT code", "energy_above_hull_meV_per_atom": 0, "magnetic_order_without_4f_moments": "antiferromagnetic"}, "notes_on_the_results": {"notes": ["The remaining notes are on the crystal's structure and ground state.", "In our tests on oxides of tetravalent or pentavalent Cr, so narrow a gap in r²SCAN with a U was typically a quarter of HSE06's. So it may be several times too narrow, though the only one that we could set against measurement was too wide."]}, "run_times": {"this_property": ["Our DFT code, r²SCAN+U single point with Bader charges (12 atoms, 6×6×6 k-mesh, spin-polarised): 47 s on 4 vCPUs (AMD EPYC)."]}}